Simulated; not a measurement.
{"material": "amorphous Ta₀.₈Zr₀.₂O₂.₄ on Ga₂AsP", "family": "amorphous insulators on silicon, germanium and other cubic channels", "design": {"channel": "Ga2AsP", "host": "Ta", "guest": "Zr", "share": 0.2, "nitrogen": 0}, "what": "one periodic stack of amorphous Ta₀.₈Zr₀.₂O₂.₄ and Ga₂AsP(001), with two interfaces", "formula": "Ga48Ta28Zr7As20O96P20", "method": "A stack is periodic, with two abrupt interfaces on Ga₂AsP(001), and has no native oxide, interlayer, hydrogen or fixed charge. Both of the channel's faces end in Ga. The insulator has just enough extra anions to take the electrons of the faces' cut bonds. The channel is an unstrained, ordered cell of eight atoms, and not a random alloy. The insulator was melted and quenched between the faces by the learned potential PET-MAD, with every mass set to 25 u, under restraints that keep the channel whole, its back bonds free of anions, the anions apart and the film unpolarised. Then r²SCAN relaxed it for up to about eight steps at one k-point, with the channel's inner planes held, and lined up the two sides by the potentials at their atoms. The insulator's edges are medians over 6 cells of the glass alone, which PET-MAD quenched and r²SCAN relaxed. They are from PBE0 with 1/ε∞ of exact exchange, in one snapshot of PET-MAD's zero-point and 300 K vibrations. The channel's edges are HSE06's at r²SCAN's lattice, with the valence edge raised as spin–orbit coupling raises r²SCAN's. The code is our DFT code, but for the channel's lattice and spin–orbit shift and the glass's ε∞, which are VASP's.", "check_against_measurements": {"summary": "This method failed its check, against internal photoemission from one group on 12 channels and photoemission from seven groups on silicon. Between channels, a change in the insulator's conduction edge over the channel's valence edge was 0.68 eV off (root mean square), where 0.5 was allowed and predicting no change gives 0.70. A change of insulator was 0.69 eV off for electrons, against 0.64, and 0.87 for holes, against 0.92. Without silica, both were about twice as far off as predicting no change. Against internal photoemission, the conduction edges of insulators other than silica lay 0.5 eV too low on silicon, on average, and 0.5 eV too high on germanium. Barriers for holes were 0.7 eV too high on average, and Al₂O₃'s and HfO₂'s on silicon 0.9 to 2.3 eV too high. Nine of the alloy channels weren't compared, SiGe among them. The channel's gap, which the barrier for electrons subtracts, is unchecked, as are the density, the permittivity and the bonds.", "properties": {}}, "caveats": ["The potential feels no long-range field, and it sets where the ions near the interface end up, and so the interface's dipole. Melting eight pairs again in r²SCAN moved their mean barriers by up to 0.7 eV, and the standard errors leave that out.", "A stack has a gap if r²SCAN gives it over 0.3 eV at its one k-point. The others are averaged in, and the mean is unsound if they are the majority.", "By our own rule, a cell is partly crystallised if its cations' strongest Bragg peak is over half a perfect crystal's. Glassy ones have 0.15 to 0.4 of it, and some lie between.", "The hybrid's gaps of these glasses can miss those of real films by about 2 eV either way. Silica's is 9.9 eV against a measured 8.9 (Afanas'ev and Stesmans, 2000)."], "this_stack": {"electron_barrier_ev": 1.101, "hole_barrier_ev": 2.646, "r2scan_gap_at_one_k_point_ev": 2.083}, "mean_of_all_stacks": {"electron_barrier_ev": 0.809, "hole_barrier_ev": 2.939, "percent_with_a_gap": 100.0}, "partly_crystallised": false, "strongest_bragg_peak_of_the_cations": 0.304, "mean_atom_of_the_channel_faces": {"bonds_to_insulator_anions": 2.0, "bonds_to_insulator_cations": 0.0, "bonds_along_the_face": 0.0, "share_with_under_four_bonds": 0.0}, "largest_force_left_ev_angstrom": 0.083, "quench_ps": 13.8, "structure_from_learned_potential": {"lattice_angstrom": [[11.115, 0.0, 0.0], [0.0, 11.115, 0.0], [0.0, 0.0, 31.846]], "sites_fractional": [["Ga", 0.0211, 0.0142, 0.4361], ["Ga", 0.2121, 0.2429, 0.437], ["Ga", 0.0187, 0.5275, 0.4407], ["Ga", 0.2364, 0.7405, 0.4328], ["Ga", 0.5208, 0.0256, 0.4415], ["Ga", 0.7279, 0.235, 0.4369], ["Ga", 0.5194, 0.5078, 0.4315], ["Ga", 0.7124, 0.7221, 0.44], ["P", 0.1146, 0.3824, 0.3944], ["As", 0.3715, 0.1323, 0.3975], ["P", 0.1257, 0.8775, 0.3925], ["As", 0.3756, 0.6249, 0.3915], ["P", 0.6292, 0.3718, 0.3911], ["As", 0.8782, 0.128, 0.3947], ["P", 0.6194, 0.8757, 0.3976], ["As", 0.8717, 0.6291, 0.3961], ["Ga", 0.0014, 0.2513, 0.3491], ["Ga", 0.2505, 0.0044, 0.3504], ["Ga", 0.0012, 0.7498, 0.3499], ["Ga", 0.2447, 0.4991, 0.3493], ["Ga", 0.5017, 0.2493, 0.3499], ["Ga", 0.7461, 0.9974, 0.352], ["Ga", 0.5051, 0.7543, 0.3499], ["Ga", 0.7503, 0.5006, 0.3498], ["P", 0.125, 0.125, 0.3054], ["As", 0.375, 0.375, 0.3054], ["P", 0.125, 0.625, 0.3054], ["As", 0.375, 0.875, 0.3054], ["P", 0.625, 0.125, 0.3054], ["As", 0.875, 0.375, 0.3054], ["P", 0.625, 0.625, 0.3054], ["As", 0.875, 0.875, 0.3054], ["Ga", 0.0044, 0.0, 0.2618], ["Ga", 0.2456, 0.25, 0.2618], ["Ga", 0.0044, 0.5, 0.2618], ["Ga", 0.2456, 0.75, 0.2618], ["Ga", 0.5044, 0.0, 0.2618], ["Ga", 0.7456, 0.25, 0.2618], ["Ga", 0.5044, 0.5, 0.2618], ["Ga", 0.7456, 0.75, 0.2618], ["P", 0.125, 0.375, 0.2181], ["As", 0.375, 0.125, 0.2181], ["P", 0.125, 0.875, 0.2181], ["As", 0.375, 0.625, 0.2181], ["P", 0.625, 0.375, 0.2181], ["As", 0.875, 0.125, 0.2181], ["P", 0.625, 0.875, 0.2181], ["As", 0.875, 0.625, 0.2181], ["Ga", 0.0044, 0.25, 0.1745], ["Ga", 0.2456, 0.0, 0.1745], ["Ga", 0.0044, 0.75, 0.1745], ["Ga", 0.2456, 0.5, 0.1745], ["Ga", 0.5044, 0.25, 0.1745], ["Ga", 0.7456, 0.0, 0.1745], ["Ga", 0.5044, 0.75, 0.1745], ["Ga", 0.7456, 0.5, 0.1745], ["P", 0.125, 0.125, 0.1309], ["As", 0.375, 0.375, 0.1309], ["P", 0.125, 0.625, 0.1309], ["As", 0.375, 0.875, 0.1309], ["P", 0.625, 0.125, 0.1309], ["As", 0.875, 0.375, 0.1309], ["P", 0.625, 0.625, 0.1309], ["As", 0.875, 0.875, 0.1309], ["Ga", 0.0066, 0.9994, 0.0859], ["Ga", 0.2507, 0.2439, 0.0862], ["Ga", 0.0019, 0.5061, 0.0861], ["Ga", 0.2439, 0.7509, 0.0878], ["Ga", 0.5093, 0.9993, 0.0864], ["Ga", 0.7486, 0.2434, 0.0861], ["Ga", 0.5152, 0.4922, 0.0903], ["Ga", 0.7549, 0.7423, 0.085], ["P", 0.1329, 0.3816, 0.0465], ["As", 0.3823, 0.1181, 0.0397], ["P", 0.1336, 0.8797, 0.0422], ["As", 0.3877, 0.6234, 0.0513], ["P", 0.6301, 0.3743, 0.0442], ["As", 0.8785, 0.1191, 0.0397], ["P", 0.64, 0.8774, 0.0428], ["As", 0.8862, 0.6287, 0.036], ["Ga", 0.9973, 0.2729, 0.0053], ["Ga", 0.2717, 0.9769, 0.9944], ["Ga", 0.027, 0.767, 0.9918], ["Ga", 0.2847, 0.4832, 0.0078], ["Ga", 0.497, 0.2652, 0.9999], ["Ga", 0.7837, 0.9642, 0.994], ["Ga", 0.4959, 0.7664, 0.0086], ["Ga", 0.7673, 0.4754, 0.9981], ["O", 0.6344, 0.2585, 0.6985], ["O", 0.6019, 0.2409, 0.8601], ["O", 0.8519, 0.3615, 0.7177], ["Zr", 0.5695, 0.2092, 0.6406], ["O", 0.0279, 0.0926, 0.789], ["Ta", 0.176, 0.9346, 0.6002], ["Ta", 0.6195, 0.625, 0.9133], ["O", 0.8465, 0.9118, 0.6476], ["O", 0.3086, 0.0302, 0.5721], ["O", 0.2273, 0.7887, 0.5718], ["O", 0.9608, 0.4884, 0.4942], ["Ta", 0.0708, 0.6359, 0.8939], ["O", 0.1778, 0.2189, 0.7084], ["Ta", 0.9983, 0.2463, 0.8069], ["O", 0.1294, 0.6367, 0.4622], ["O", 0.8805, 0.6389, 0.7803], ["O", 0.8707, 0.1917, 0.6435], ["Ta", 0.4677, 0.0544, 0.5492], ["Ta", 0.4911, 0.2109, 0.8076], ["O", 0.4586, 0.9968, 0.4945], ["O", 0.0123, 0.5298, 0.7319], ["O", 0.2148, 0.5717, 0.7695], ["O", 0.1997, 0.3122, 0.4916], ["O", 0.7179, 0.8834, 0.7612], ["O", 0.9457, 0.0311, 0.8975], ["Zr", 0.3293, 0.1097, 0.7081], ["O", 0.7133, 0.5797, 0.6271], ["O", 0.2862, 0.2166, 0.9004], ["O", 0.9087, 0.865, 0.9709], ["O", 0.0174, 0.2895, 0.8633], ["O", 0.7857, 0.305, 0.4865], ["O", 0.9777, 0.8252, 0.8027], ["Ta", 0.6891, 0.9132, 0.6144], ["O", 0.265, 0.4541, 0.7034], ["Ta", 0.346, 0.3898, 0.5166], ["Ta", 0.6002, 0.502, 0.5877], ["O", 0.2453, 0.6732, 0.8787], ["O", 0.4295, 0.6305, 0.7948], ["O", 0.788, 0.763, 0.4903], ["O", 0.2868, 0.7237, 0.6942], ["O", 0.349, 0.3392, 0.9814], ["O", 0.1271, 0.2419, 0.5716], ["Ta", 0.006, 0.2531, 0.6147], ["Ta", 0.365, 0.7538, 0.835], ["O", 0.4783, 0.6675, 0.8771], ["Ta", 0.7485, 0.2297, 0.7385], ["O", 0.842, 0.2696, 0.7932], ["O", 0.6311, 0.1663, 0.7783], ["O", 0.4593, 0.8689, 0.8007], ["Ta", 0.2937, 0.0407, 0.8828], ["O", 0.8306, 0.0969, 0.7187], ["Ta", 0.1249, 0.377, 0.7119], ["O", 0.4917, 0.0012, 0.7186], ["O", 0.0879, 0.9932, 0.5538], ["O", 0.5074, 0.5266, 0.7004], ["O", 0.6699, 0.4947, 0.9507], ["O", 0.7471, 0.6245, 0.7039], ["O", 0.4182, 0.0993, 0.8463], ["O", 0.0638, 0.2586, 0.9524], ["O", 0.6753, 0.6898, 0.8155], ["Zr", 0.1912, 0.1393, 0.5276], ["O", 0.6202, 0.8035, 0.6505], ["O", 0.7222, 0.5114, 0.543], ["O", 0.7834, 0.8886, 0.8507], ["Ta", 0.8014, 0.7956, 0.8035], ["O", 0.8078, 0.3133, 0.9065], ["O", 0.1375, 0.7094, 0.9518], ["O", 0.5164, 0.6924, 0.9568], ["Zr", 0.5798, 0.5293, 0.8135], ["O", 0.4947, 0.603, 0.6192], ["Ta", 0.8447, 0.4102, 0.5243], ["O", 0.4065, 0.1893, 0.6595], ["O", 0.6237, 0.3664, 0.6171], ["Zr", 0.3625, 0.5975, 0.7298], ["Ta", 0.0711, 0.6481, 0.7783], ["O", 0.0383, 0.9737, 0.7076], ["O", 0.0921, 0.7765, 0.7385], ["O", 0.0891, 0.3436, 0.7722], ["O", 0.421, 0.4172, 0.4674], ["O", 0.0585, 0.0839, 0.63], ["O", 0.978, 0.7715, 0.8936], ["Ta", 0.3058, 0.3707, 0.9215], ["Zr", 0.3322, 0.7163, 0.9333], ["O", 0.9428, 0.9591, 0.483], ["O", 0.5164, 0.7399, 0.7215], ["O", 0.3121, 0.5475, 0.9548], ["O", 0.4758, 0.3786, 0.8079], ["O", 0.2526, 0.5371, 0.5316], ["O", 0.1353, 0.1083, 0.4645], ["Ta", 0.8291, 0.5216, 0.738], ["O", 0.7385, 0.7285, 0.9133], ["O", 0.054, 0.5983, 0.8361], ["O", 0.2801, 0.7873, 0.4877], ["O", 0.5613, 0.1674, 0.5755], ["O", 0.2652, 0.9716, 0.6559], ["O", 0.9512, 0.5289, 0.9164], ["O", 0.1797, 0.0059, 0.8436], ["O", 0.3815, 0.1817, 0.7635], ["O", 0.8054, 0.8981, 0.567], ["Ta", 0.6366, 0.3333, 0.9048], ["O", 0.157, 0.4444, 0.9054], ["O", 0.0561, 0.3641, 0.6549], ["O", 0.8911, 0.3799, 0.9798], ["O", 0.365, 0.214, 0.5299], ["O", 0.66, 0.0523, 0.6422], ["O", 0.7012, 0.4667, 0.7725], ["O", 0.5559, 0.9263, 0.5754], ["Ta", 0.8562, 0.9057, 0.9073], ["O", 0.0931, 0.8315, 0.6395], ["Zr", 0.116, 0.9356, 0.7856], ["Ta", 0.8966, 0.8458, 0.521], ["Ta", 0.1784, 0.8537, 0.6919], ["O", 0.4685, 0.4373, 0.5541], ["O", 0.2192, 0.7829, 0.8075], ["Ta", 0.9723, 0.3574, 0.9167], ["O", 0.635, 0.125, 0.4606], ["O", 0.5817, 0.2454, 0.9518], ["O", 0.2475, 0.9568, 0.7388], ["O", 0.9072, 0.3339, 0.5724], ["O", 0.0203, 0.7333, 0.5327], ["O", 0.2438, 0.0097, 0.9394], ["O", 0.3611, 0.8382, 0.9835], ["O", 0.6548, 0.4936, 0.8708], ["Ta", 0.9258, 0.0384, 0.6709], ["Ta", 0.6001, 0.6369, 0.6674], ["O", 0.3642, 0.8739, 0.8825], ["Ta", 0.1889, 0.6931, 0.5233], ["Ta", 0.5471, 0.8795, 0.7504], ["O", 0.73, 0.9779, 0.9411], ["O", 0.6137, 0.6083, 0.4603], ["O", 0.456, 0.41, 0.9018]]}, "structure_after_r2scan": {"lattice_angstrom": [[11.115, 0.0, 0.0], [0.0, 11.115, 0.0], [0.0, 0.0, 31.846]], "sites_fractional": [["Ga", 0.0189, 0.0155, 0.4358], ["Ga", 0.2085, 0.245, 0.4376], ["Ga", 0.0148, 0.5281, 0.441], ["Ga", 0.234, 0.7415, 0.432], ["Ga", 0.5182, 0.0268, 0.4401], ["Ga", 0.7324, 0.2353, 0.4367], ["Ga", 0.5152, 0.5082, 0.4311], ["Ga", 0.7103, 0.7236, 0.4382], ["P", 0.1126, 0.3838, 0.3943], ["As", 0.3679, 0.1344, 0.3976], ["P", 0.1234, 0.8785, 0.3921], ["As", 0.3734, 0.6262, 0.3911], ["P", 0.6288, 0.3722, 0.3917], ["As", 0.8785, 0.1286, 0.3936], ["P", 0.6177, 0.8773, 0.3965], ["As", 0.8701, 0.6294, 0.3955], ["Ga", 0.0025, 0.2517, 0.3488], ["Ga", 0.2495, 0.0046, 0.3503], ["Ga", 0.0009, 0.7492, 0.3497], ["Ga", 0.2437, 0.4989, 0.3493], ["Ga", 0.5016, 0.2489, 0.3503], ["Ga", 0.7452, 0.9979, 0.3515], ["Ga", 0.505, 0.7537, 0.3495], ["Ga", 0.7488, 0.5004, 0.3497], ["P", 0.125, 0.125, 0.3054], ["As", 0.375, 0.375, 0.3054], ["P", 0.125, 0.625, 0.3054], ["As", 0.375, 0.875, 0.3054], ["P", 0.625, 0.125, 0.3054], ["As", 0.875, 0.375, 0.3054], ["P", 0.625, 0.625, 0.3054], ["As", 0.875, 0.875, 0.3054], ["Ga", 0.0044, 0.0, 0.2618], ["Ga", 0.2456, 0.25, 0.2618], ["Ga", 0.0044, 0.5, 0.2618], ["Ga", 0.2456, 0.75, 0.2618], ["Ga", 0.5044, 0.0, 0.2618], ["Ga", 0.7456, 0.25, 0.2618], ["Ga", 0.5044, 0.5, 0.2618], ["Ga", 0.7456, 0.75, 0.2618], ["P", 0.125, 0.375, 0.2181], ["As", 0.375, 0.125, 0.2181], ["P", 0.125, 0.875, 0.2181], ["As", 0.375, 0.625, 0.2181], ["P", 0.625, 0.375, 0.2181], ["As", 0.875, 0.125, 0.2181], ["P", 0.625, 0.875, 0.2181], ["As", 0.875, 0.625, 0.2181], ["Ga", 0.0044, 0.25, 0.1745], ["Ga", 0.2456, 0.0, 0.1745], ["Ga", 0.0044, 0.75, 0.1745], ["Ga", 0.2456, 0.5, 0.1745], ["Ga", 0.5044, 0.25, 0.1745], ["Ga", 0.7456, 0.0, 0.1745], ["Ga", 0.5044, 0.75, 0.1745], ["Ga", 0.7456, 0.5, 0.1745], ["P", 0.125, 0.125, 0.1309], ["As", 0.375, 0.375, 0.1309], ["P", 0.125, 0.625, 0.1309], ["As", 0.375, 0.875, 0.1309], ["P", 0.625, 0.125, 0.1309], ["As", 0.875, 0.375, 0.1309], ["P", 0.625, 0.625, 0.1309], ["As", 0.875, 0.875, 0.1309], ["Ga", 0.0041, 0.0002, 0.0859], ["Ga", 0.2495, 0.2438, 0.0867], ["Ga", 0.0008, 0.5059, 0.0865], ["Ga", 0.2434, 0.7503, 0.0874], ["Ga", 0.5082, 0.9986, 0.086], ["Ga", 0.7475, 0.2429, 0.0859], ["Ga", 0.5132, 0.4941, 0.09], ["Ga", 0.7515, 0.7436, 0.0848], ["P", 0.1289, 0.3792, 0.0469], ["As", 0.3764, 0.1155, 0.0398], ["P", 0.1261, 0.876, 0.042], ["As", 0.3839, 0.6204, 0.0494], ["P", 0.6251, 0.3716, 0.0439], ["As", 0.8742, 0.1166, 0.0387], ["P", 0.6341, 0.8744, 0.0408], ["As", 0.8798, 0.6246, 0.0358], ["Ga", 0.994, 0.2714, 0.0053], ["Ga", 0.2617, 0.9754, 0.9949], ["Ga", 0.014, 0.7624, 0.9923], ["Ga", 0.2775, 0.479, 0.007], ["Ga", 0.4892, 0.2629, 0.0001], ["Ga", 0.7773, 0.9621, 0.9922], ["Ga", 0.4881, 0.7633, 0.0056], ["Ga", 0.7603, 0.4709, 0.997], ["O", 0.6103, 0.2417, 0.7001], ["O", 0.595, 0.2337, 0.8606], ["O", 0.818, 0.3544, 0.7139], ["Zr", 0.5548, 0.2107, 0.6402], ["O", 0.0094, 0.0784, 0.7899], ["Ta", 0.1681, 0.936, 0.6], ["Ta", 0.6058, 0.6194, 0.912], ["O", 0.8366, 0.9104, 0.6458], ["O", 0.2989, 0.032, 0.5704], ["O", 0.2209, 0.7923, 0.5709], ["O", 0.9523, 0.492, 0.4937], ["Ta", 0.0578, 0.6256, 0.8912], ["O", 0.1756, 0.223, 0.7119], ["Ta", 0.9826, 0.2343, 0.8073], ["O", 0.1271, 0.6375, 0.4604], ["O", 0.8645, 0.6336, 0.7772], ["O", 0.8676, 0.1918, 0.6434], ["Ta", 0.4583, 0.059, 0.5479], ["Ta", 0.4827, 0.2015, 0.8095], ["O", 0.4574, 0.0013, 0.4933], ["O", 0.9863, 0.5131, 0.7317], ["O", 0.1866, 0.5416, 0.7592], ["O", 0.189, 0.3162, 0.4917], ["O", 0.7051, 0.8824, 0.7595], ["O", 0.9422, 0.0187, 0.8928], ["Zr", 0.318, 0.1059, 0.7092], ["O", 0.7001, 0.601, 0.6205], ["O", 0.2732, 0.21, 0.8984], ["O", 0.8999, 0.8608, 0.969], ["O", 0.9999, 0.2799, 0.8635], ["O", 0.7971, 0.293, 0.4871], ["O", 0.9647, 0.8146, 0.7994], ["Ta", 0.6794, 0.9147, 0.6129], ["O", 0.2733, 0.4434, 0.6971], ["Ta", 0.3378, 0.3929, 0.5161], ["Ta", 0.5929, 0.5002, 0.5875], ["O", 0.2345, 0.6615, 0.8779], ["O", 0.4043, 0.6173, 0.7915], ["O", 0.7851, 0.7669, 0.488], ["O", 0.2745, 0.718, 0.6916], ["O", 0.34, 0.3339, 0.9804], ["O", 0.1272, 0.2447, 0.5748], ["Ta", 0.0052, 0.2588, 0.6181], ["Ta", 0.3487, 0.7421, 0.8337], ["O", 0.4771, 0.652, 0.8679], ["Ta", 0.7317, 0.2188, 0.7381], ["O", 0.8295, 0.2672, 0.7904], ["O", 0.6195, 0.1521, 0.7797], ["O", 0.4394, 0.8584, 0.7999], ["Ta", 0.2839, 0.0322, 0.8823], ["O", 0.8175, 0.0906, 0.7171], ["Ta", 0.1296, 0.3853, 0.7166], ["O", 0.4784, 0.9941, 0.7185], ["O", 0.0781, 0.9983, 0.5542], ["O", 0.499, 0.528, 0.6976], ["O", 0.6578, 0.4923, 0.9503], ["O", 0.732, 0.6139, 0.6996], ["O", 0.4137, 0.0861, 0.8483], ["O", 0.0623, 0.2567, 0.9524], ["O", 0.6578, 0.6859, 0.8095], ["Zr", 0.1811, 0.1441, 0.5285], ["O", 0.6013, 0.8126, 0.6504], ["O", 0.7114, 0.495, 0.5413], ["O", 0.771, 0.8814, 0.8488], ["Ta", 0.786, 0.7903, 0.801], ["O", 0.7976, 0.3075, 0.9077], ["O", 0.122, 0.707, 0.9503], ["O", 0.4955, 0.6914, 0.952], ["Zr", 0.5561, 0.5266, 0.8153], ["O", 0.481, 0.5996, 0.6184], ["Ta", 0.8444, 0.4049, 0.5249], ["O", 0.3927, 0.18, 0.6587], ["O", 0.6171, 0.3726, 0.6214], ["Zr", 0.3512, 0.5894, 0.7264], ["Ta", 0.0496, 0.6368, 0.7751], ["O", 0.0249, 0.9653, 0.7071], ["O", 0.0781, 0.7619, 0.735], ["O", 0.0785, 0.3303, 0.7749], ["O", 0.4126, 0.421, 0.4669], ["O", 0.0542, 0.0848, 0.6314], ["O", 0.9653, 0.7617, 0.8907], ["Ta", 0.2916, 0.3633, 0.9212], ["Zr", 0.3057, 0.7163, 0.9346], ["O", 0.9351, 0.9657, 0.4821], ["O", 0.5036, 0.7373, 0.7201], ["O", 0.2949, 0.5426, 0.9535], ["O", 0.4646, 0.3688, 0.8078], ["O", 0.2461, 0.5403, 0.5305], ["O", 0.1329, 0.1097, 0.464], ["Ta", 0.8031, 0.5107, 0.7366], ["O", 0.7232, 0.7249, 0.9116], ["O", 0.0424, 0.5883, 0.8332], ["O", 0.2747, 0.7908, 0.4867], ["O", 0.5479, 0.1746, 0.5748], ["O", 0.2565, 0.9657, 0.6553], ["O", 0.9364, 0.5228, 0.9138], ["O", 0.1762, 0.995, 0.841], ["O", 0.3729, 0.1698, 0.7657], ["O", 0.7935, 0.8995, 0.5653], ["Ta", 0.6287, 0.3287, 0.9049], ["O", 0.1419, 0.439, 0.9037], ["O", 0.0526, 0.3661, 0.6602], ["O", 0.8877, 0.3784, 0.9791], ["O", 0.3563, 0.2145, 0.5273], ["O", 0.6556, 0.0593, 0.6377], ["O", 0.6778, 0.4647, 0.7725], ["O", 0.546, 0.9315, 0.5743], ["Ta", 0.8473, 0.8994, 0.905], ["O", 0.0818, 0.8312, 0.6376], ["Zr", 0.1029, 0.9257, 0.7849], ["Ta", 0.8897, 0.8509, 0.5198], ["Ta", 0.166, 0.8476, 0.6904], ["O", 0.4594, 0.4347, 0.5543], ["O", 0.2028, 0.7614, 0.8038], ["Ta", 0.9644, 0.352, 0.9169], ["O", 0.6345, 0.1253, 0.4573], ["O", 0.572, 0.2423, 0.9517], ["O", 0.2327, 0.9498, 0.7378], ["O", 0.9108, 0.339, 0.5745], ["O", 0.0157, 0.7393, 0.5298], ["O", 0.2355, 0.0025, 0.9389], ["O", 0.3493, 0.836, 0.9836], ["O", 0.644, 0.486, 0.8703], ["Ta", 0.9166, 0.0355, 0.6699], ["Ta", 0.5858, 0.6441, 0.6648], ["O", 0.3492, 0.8594, 0.8821], ["Ta", 0.1833, 0.6969, 0.5223], ["Ta", 0.5334, 0.8738, 0.7507], ["O", 0.7263, 0.9792, 0.9387], ["O", 0.6102, 0.6111, 0.4582], ["O", 0.441, 0.4025, 0.9013]]}, "definitions": "The barrier for holes is the channel's valence edge less the insulator's, and that for electrons is the insulator's conduction edge less the channel's. By our own rule, the glass's valence edge passes over one filled level for every 20 anions, which in oxides usually puts it 0.2 to 0.7 eV under the highest, and with nitrogen can put it further. Its conduction edge passes over up to as many empty levels that are spread over fewer than ten atoms.", "run_times": ["r²SCAN and HSE06 on the channel's crystal in our DFT code (8 atoms): 49 s on 16 vCPUs (AMD EPYC).", "melt, quench and vibrations of the glass with PET-MAD, 6 runs (102 atoms): 1,715 to 2,335 s each on 4 vCPUs (AMD EPYC).", "r²SCAN relaxation of the glass in our DFT code, 6 runs (102 atoms): 155 to 706 s each on 16 vCPUs (AMD EPYC, Intel Xeon).", "levels of the glass in our DFT code, once with HSE06 and twice with dielectric-dependent PBE0, 6 runs (102 atoms): 249 to 494 s each on 16 vCPUs (AMD EPYC, Intel Xeon).", "melt and quench of the insulator on the channel with PET-MAD, 10 runs (219 atoms): 497 to 1,526 s each on 16 vCPUs (AMD EPYC, Intel Xeon).", "r²SCAN relaxation of the stack in our DFT code, 10 runs (219 atoms): 157 to 422 s each on 16 vCPUs (AMD EPYC, Intel Xeon)."]}